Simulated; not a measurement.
{"material": "Nb₃In on AlN(10-10)", "family": "contacts to nitride semiconductors", "design": {"semiconductor": "AlN", "face": "(10-10)", "contact": "Nb3In"}, "name": "Nb₃In on AlN(10-10)", "semiconductor": "AlN", "semiconductor_face": "(10-10)", "contact": "Nb3In", "contact_structure": "relaxed from COD 1538629", "contact_space_group": "Pm-3n", "spin": "none, so any magnetic order is left out", "terminating_element": null, "segregated_element": null, "method": "Periodic cells of alternating semiconductor and contact, each with two interfaces and its own orientation of the contact, which takes the strain. The learned potential PET-MAD chose each cell's endings and arrangement. Our DFT code then relaxed all but the semiconductor's middle in r²SCAN (PAW, 480 eV). A barrier joins r²SCAN's Fermi level to the bulk's HSE06 band edges through the electrostatic potential in that middle, with spin–orbit coupling in the valence edge. It and the interface energy are means of the cell's two interfaces. The interface energy is against the bulk semiconductor and the strained contact, whose strain energy is the learned potential's, at the chemical potentials given, which are in the middle of any range that is left free, and against the pure element for any added atoms. That with no reservoir has each cell at the potentials that favour it least, of those that the two crystals allow. A relaxation has settled once its forces are under 0.12 eV/Å and the next step promises under 0.03 eV, or once they are under 0.35 eV/Å and two steps have gained under 0.03 eV.", "check_against_measurements": {"summary": "This method failed its comparison with measurements on such contacts. Against published electron barriers of 13 contacts on GaN and AlN, it was 1.16 eV off (root mean square), though studies of n-type and p-type layers differ by more than that among themselves. Within one study, the difference between two contacts was 1.00 eV off, which is worse than the 0.42 eV of predicting none. AlGaN₂, BN, most compounds and interface energies are unchecked. That comparison came before the search was made to favour stoichiometric faces, and a rerun of most of its cases was still worse than predicting none. The calculated gaps of GaN and AlN are 3.15 and 5.61 eV, against a measured 3.43 (Liu et al., MRS Proceedings) and 6.02 (Physical Review B 82, 075208, 2010). So these values are this method's, and aren't known to be a real contact's.", "properties": {}}, "notes": ["with one cell, the barrier is that of the arrangement found, and another search could give a different one", "every interface is clean and at 0 K; the search lets the outer 3 to 4 Å of each crystal mix, which for a reactive metal can take up most or all of the contact, as that may be only 11 Å thick", "the search is short and can miss the lowest arrangement, and the barriers have no image lowering or band bending", "the k-mesh is shifted to leave out the zone's centre, so states at a band's very edge aren't sampled; a negative barrier means that the Fermi level lies in the band, and its size is rough", "VASP supplied the band edges' small steps from the k-mesh to the true extrema, and the spin–orbit shift", "in choosing the cells, any more or less N than a stoichiometric face has was priced at whichever end of the semiconductor's range of chemical potentials favours it least"], "electron_barrier_eV": 2.72, "hole_barrier_eV": 2.89, "hse06_band_gap_eV": 5.61, "interface_energy_J_per_m2": 2.1, "interface_energy_with_no_reservoir_J_per_m2": 2.1, "values_are": "means over the cells", "cells_without_a_result": 0, "barrier_standard_error_eV": 0.27, "barrier_standard_error_is": "from the 0.27 eV by which such a contact's cells usually scatter", "chemical_potentials_against_the_elements_eV": {"Al": -1.63, "N": -1.63, "Nb": -0.03, "In": -0.1}, "cells": [{"contact_face": "(210)", "contact_strains_percent": [4.7, -6.3], "area_angstrom2": 61.8, "formula": "Al76In10N76Nb29", "electron_barrier_eV": 2.72, "hole_barrier_eV": 2.89, "interface_energy_J_per_m2": 2.1, "rough_electron_barriers_at_the_semiconductors_upper_and_lower_faces_from_the_field_in_its_middle_eV": [2.55, 2.88], "k_mesh": [6, 2, 1], "largest_force_eV_per_angstrom": 0.099, "relaxation_settled": true, "thickest_mixed_layer_angstrom": 0.0, "contact_atoms": 39, "contact_atoms_over_3.6_angstrom_from_the_semiconductors": 23, "structure_from_the_learned_potential": {"lattice_angstrom": [[0.0, 4.974, 0.0], [-12.424, 0.0, 0.0], [2.407, 1.711, 38.051]], "species": ["Nb", "In", "Nb", "Nb", "In", "Nb", "Nb", "In", "Nb", "Nb", "N", "Al", "Al", "Al", "Al", "N", "N", "N", "N", "N", "Al", "Al", "N", "N", "Al", "Al", "N", "Al", "Al", "N", "Al", "Al", "N", "N", "N", "N", "N", "N", "Al", "Al", "Al", "Al", "Al", "N", "Al", "N", "Al", "N", "Al", "N", "Al", "N", "Al", "N", "Al", "N", "Al", "N", "Al", "N", "Al", "N", "Al", "N", "Al", "N", "Al", "N", "Al", "N", "Al", "N", "Al", "N", "Al", "N", "Al", "N", "Al", "N", "Al", "N", "Al", "N", "Al", "N", "Al", "N", "Al", "N", "Al", "N", "Al", "N", "Al", "N", "Al", "N", "Al", "N", "Al", "N", "Al", "N", "Al", "N", "Al", "N", "Al", "N", "Al", "N", "Al", "N", "Al", "N", "Al", "N", "Al", "N", "Al", "N", "Al", "Al", "Al", "Al", "N", "N", "N", "N", "N", "N", "Al", "Al", "N", "Al", "N", "Al", "Al", "Al", "Al", "Al", "N", "N", "N", "N", "N", "N", "Al", "Al", "Al", "N", "N", "Al", "Al", "N", "N", "Al", "Al", "N", "Al", "N", "Nb", "Nb", "Nb", "Nb", "Nb", "In", "In", "Nb", "Nb", "In", "Nb", "Nb", "Nb", "Nb", "In", "Nb", "Nb", "Nb", "In", "Nb", "Nb", "Nb", "In", "Nb", "Nb", "Nb", "In", "Nb", "Nb"], "cartesian_positions_angstrom": [[-8.088, 3.182, -15.725], [-1.026, 3.162, -15.48], [-7.717, 0.362, -13.93], [-11.139, 0.194, -14.001], [-4.622, 0.492, -13.86], [-1.549, 0.567, -13.882], [-6.17, 2.971, -13.4], [-9.474, 2.66, -13.259], [-2.954, 2.999, -13.214], [-12.412, 2.788, -12.966], [-6.206, 3.079, -11.32], [-6.226, 5.001, -11.296], [-9.361, 4.999, -11.254], [-3.063, 0.065, -11.253], [-12.414, 0.077, -11.225], [-3.101, 3.11, -11.196], [-9.335, 3.149, -11.078], [-12.421, 3.118, -11.035], [-4.661, 0.599, -10.387], [-7.762, 0.616, -10.39], [-4.678, 2.493, -10.36], [-7.766, 2.51, -10.354], [-1.552, 0.613, -10.298], [-10.873, 0.624, -10.295], [-1.576, 2.492, -10.251], [-10.832, 2.504, -10.214], [-4.666, 3.079, -8.575], [-4.664, 4.98, -8.542], [-7.763, 4.981, -8.543], [-7.747, 3.083, -8.556], [-1.554, 4.978, -8.482], [-10.869, 4.981, -8.485], [-1.568, 3.085, -8.491], [-10.869, 3.092, -8.46], [-6.211, 0.598, -7.655], [-3.123, 0.598, -7.637], [-9.302, 0.602, -7.636], [-0.004, 0.602, -7.613], [-6.211, 2.498, -7.634], [-3.128, 2.496, -7.615], [-9.295, 2.502, -7.61], [-0.004, 2.497, -7.588], [-6.212, 0.015, -5.834], [-6.209, 3.087, -5.848], [-3.11, 0.014, -5.823], [-3.112, 3.088, -5.837], [0.0, 0.012, -5.811], [-0.003, 3.091, -5.818], [-9.313, 0.015, -5.824], [-9.311, 3.09, -5.831], [-7.765, 2.501, -4.931], [-7.765, 0.602, -4.931], [-4.659, 2.501, -4.931], [-4.659, 0.602, -4.931], [-1.553, 2.501, -4.931], [-1.553, 0.602, -4.931], [-10.871, 2.501, -4.931], [-10.871, 0.602, -4.931], [-4.659, 0.014, -3.138], [-4.659, 3.089, -3.138], [-1.553, 0.014, -3.138], [-1.553, 3.089, -3.138], [-10.871, 0.014, -3.138], [-10.871, 3.089, -3.138], [-7.765, 0.014, -3.138], [-7.765, 3.089, -3.138], [-6.212, 2.501, -2.242], [-6.212, 0.602, -2.242], [-3.106, 2.501, -2.242], [-3.106, 0.602, -2.242], [0.0, 2.501, -2.242], [0.0, 0.602, -2.242], [-9.318, 2.501, -2.242], [-9.318, 0.602, -2.242], [-3.106, 0.014, -0.448], [-3.106, 3.089, -0.448], [0.0, 0.014, -0.448], [0.0, 3.089, -0.448], [-9.318, 0.014, -0.448], [-9.318, 3.089, -0.448], [-6.212, 0.014, -0.448], [-6.212, 3.089, -0.448], [-4.659, 2.501, 0.448], [-4.659, 0.602, 0.448], [-1.553, 2.501, 0.448], [-1.553, 0.602, 0.448], [-10.871, 2.501, 0.448], [-10.871, 0.602, 0.448], [-7.765, 2.501, 0.448], [-7.765, 0.602, 0.448], [-1.553, 0.014, 2.242], [-1.553, 3.089, 2.242], [-10.871, 0.014, 2.242], [-10.871, 3.089, 2.242], [-7.765, 0.014, 2.242], [-7.765, 3.089, 2.242], [-4.659, 0.014, 2.242], [-4.659, 3.089, 2.242], [-3.106, 2.501, 3.138], [-3.106, 0.602, 3.138], [0.0, 2.501, 3.138], [0.0, 0.602, 3.138], [-9.318, 2.501, 3.138], [-9.318, 0.602, 3.138], [-6.212, 2.501, 3.138], [-6.212, 0.602, 3.138], [0.0, 0.014, 4.931], [0.0, 3.089, 4.931], [-9.318, 0.014, 4.931], [-9.318, 3.089, 4.931], [-6.212, 0.014, 4.931], [-6.212, 3.089, 4.931], [-3.106, 0.014, 4.931], [-3.106, 3.089, 4.931], [-1.552, 2.504, 5.824], [-1.554, 0.605, 5.837], [-10.871, 2.502, 5.822], [-10.87, 0.603, 5.835], [-7.766, 2.499, 5.823], [-7.766, 0.6, 5.837], [-4.657, 2.5, 5.82], [-4.659, 0.603, 5.832], [-4.653, 4.984, 7.61], [-10.869, 4.987, 7.617], [-7.769, 4.978, 7.618], [-1.552, 4.993, 7.621], [-10.869, 3.089, 7.626], [-4.655, 3.086, 7.624], [-1.55, 3.094, 7.628], [-7.77, 3.078, 7.632], [-6.208, 0.589, 8.515], [-12.418, 0.611, 8.524], [-6.207, 2.485, 8.494], [-12.421, 2.508, 8.511], [-3.11, 0.606, 8.531], [-9.327, 2.488, 8.512], [-9.319, 0.59, 8.542], [-3.1, 2.505, 8.511], [-6.2, 4.952, 10.279], [-12.414, 5.007, 10.3], [-3.108, 4.998, 10.314], [-9.328, 4.96, 10.323], [-12.413, 3.112, 10.318], [-6.21, 3.063, 10.309], [-3.1, 3.105, 10.321], [-9.33, 3.069, 10.335], [-1.553, 0.654, 11.178], [-7.746, 0.53, 11.176], [-7.767, 2.458, 11.143], [-1.541, 2.546, 11.214], [-4.646, 2.502, 11.194], [-4.676, 0.613, 11.221], [-10.863, 0.612, 11.247], [-10.889, 2.518, 11.24], [-1.43, 0.151, 12.968], [-1.468, 3.224, 12.984], [-4.662, 3.136, 12.958], [-7.604, 0.511, 13.043], [-4.797, 0.084, 13.028], [-10.938, 3.174, 13.053], [-10.985, 0.109, 13.085], [-7.803, 2.49, 13.042], [-9.491, 2.376, 14.197], [-0.128, 2.266, 14.29], [-3.071, 3.345, 14.326], [-6.168, 2.676, 14.266], [-3.162, 0.914, 15.07], [-8.733, 4.837, 15.347], [-0.635, 4.796, 15.835], [-5.871, 5.034, 15.851], [-7.654, 2.383, 16.709], [-4.671, 2.492, 16.891], [-10.757, 1.173, 16.966], [-1.425, 2.345, 16.926], [-10.732, 3.552, 17.02], [-3.308, 4.879, 17.561], [-8.153, 4.864, 18.151], [-0.982, 4.869, 18.819], [-2.731, 2.376, 19.259], [-5.793, 1.15, 19.296], [-12.077, 2.385, 19.382], [-5.81, 3.626, 19.339], [-8.948, 2.37, 19.278], [-10.651, 4.879, 19.751], [-3.417, 4.861, 20.552], [-8.4, 4.873, 21.148], [-10.119, 2.396, 21.646], [-1.016, 1.13, 21.67], [-7.078, 2.389, 21.682], [-1.084, 3.568, 21.793], [-4.092, 2.363, 21.873]]}, "structure_relaxed_in_r2scan": {"lattice_angstrom": [[0.0, 4.974, 0.0], [-12.424, 0.0, 0.0], [2.321, 1.672, 38.074]], "species": ["Nb", "In", "Nb", "Nb", "In", "Nb", "Nb", "In", "Nb", "Nb", "N", "Al", "Al", "Al", "Al", "N", "N", "N", "N", "N", "Al", "Al", "N", "N", "Al", "Al", "N", "Al", "Al", "N", "Al", "Al", "N", "N", "N", "N", "N", "N", "Al", "Al", "Al", "Al", "Al", "N", "Al", "N", "Al", "N", "Al", "N", "Al", "N", "Al", "N", "Al", "N", "Al", "N", "Al", "N", "Al", "N", "Al", "N", "Al", "N", "Al", "N", "Al", "N", "Al", "N", "Al", "N", "Al", "N", "Al", "N", "Al", "N", "Al", "N", "Al", "N", "Al", "N", "Al", "N", "Al", "N", "Al", "N", "Al", "N", "Al", "N", "Al", "N", "Al", "N", "Al", "N", "Al", "N", "Al", "N", "Al", "N", "Al", "N", "Al", "N", "Al", "N", "Al", "N", "Al", "N", "Al", "N", "Al", "N", "Al", "Al", "Al", "Al", "N", "N", "N", "N", "N", "N", "Al", "Al", "N", "Al", "N", "Al", "Al", "Al", "Al", "Al", "N", "N", "N", "N", "N", "N", "Al", "Al", "Al", "N", "N", "Al", "Al", "N", "N", "Al", "Al", "N", "Al", "N", "Nb", "Nb", "Nb", "Nb", "Nb", "In", "In", "Nb", "Nb", "In", "Nb", "Nb", "Nb", "Nb", "In", "Nb", "Nb", "Nb", "In", "Nb", "Nb", "Nb", "In", "Nb", "Nb", "Nb", "In", "Nb", "Nb"], "cartesian_positions_angstrom": [[-8.033, 3.227, -15.776], [-1.011, 3.166, -15.454], [-7.677, 0.399, -13.934], [-11.144, 0.215, -14.064], [-4.622, 0.497, -13.93], [-1.582, 0.563, -13.877], [-6.157, 2.976, -13.369], [-9.475, 2.714, -13.299], [-2.916, 3.017, -13.19], [-12.446, 2.779, -12.95], [-6.208, 3.097, -11.299], [-6.23, 5.025, -11.32], [-9.355, 4.992, -11.273], [-3.048, 0.095, -11.259], [-12.436, 0.096, -11.252], [-3.096, 3.136, -11.168], [-9.332, 3.144, -11.073], [-12.424, 3.126, -11.024], [-4.661, 0.615, -10.375], [-7.763, 0.623, -10.37], [-4.674, 2.504, -10.366], [-7.769, 2.513, -10.361], [-1.551, 0.627, -10.249], [-10.877, 0.626, -10.298], [-1.578, 2.499, -10.244], [-10.827, 2.502, -10.237], [-4.666, 3.088, -8.559], [-4.663, 4.989, -8.563], [-7.763, 4.987, -8.562], [-7.747, 3.089, -8.541], [-1.555, 4.983, -8.485], [-10.87, 4.984, -8.514], [-1.566, 3.092, -8.469], [-10.871, 3.093, -8.458], [-6.21, 0.601, -7.648], [-3.127, 0.602, -7.624], [-9.304, 0.603, -7.633], [0.002, 0.602, -7.604], [-6.21, 2.502, -7.641], [-3.129, 2.5, -7.619], [-9.297, 2.504, -7.623], [-0.002, 2.498, -7.596], [-6.212, 0.016, -5.846], [-6.209, 3.087, -5.837], [-3.112, 0.014, -5.831], [-3.112, 3.089, -5.825], [0.002, 0.012, -5.821], [-0.002, 3.09, -5.809], [-9.314, 0.015, -5.837], [-9.312, 3.089, -5.824], [-7.765, 2.501, -4.931], [-7.765, 0.602, -4.931], [-4.659, 2.501, -4.931], [-4.659, 0.602, -4.931], [-1.553, 2.501, -4.931], [-1.553, 0.602, -4.931], [-10.871, 2.501, -4.931], [-10.871, 0.602, -4.931], [-4.659, 0.014, -3.138], [-4.659, 3.089, -3.138], [-1.553, 0.014, -3.138], [-1.553, 3.089, -3.138], [-10.871, 0.014, -3.138], [-10.871, 3.089, -3.138], [-7.765, 0.014, -3.138], [-7.765, 3.089, -3.138], [-6.212, 2.501, -2.242], [-6.212, 0.602, -2.242], [-3.106, 2.501, -2.242], [-3.106, 0.602, -2.242], [0.0, 2.501, -2.242], [0.0, 0.602, -2.242], [-9.318, 2.501, -2.242], [-9.318, 0.602, -2.242], [-3.106, 0.014, -0.448], [-3.106, 3.089, -0.448], [0.0, 0.014, -0.448], [0.0, 3.089, -0.448], [-9.318, 0.014, -0.448], [-9.318, 3.089, -0.448], [-6.212, 0.014, -0.448], [-6.212, 3.089, -0.448], [-4.659, 2.501, 0.448], [-4.659, 0.602, 0.448], [-1.553, 2.501, 0.448], [-1.553, 0.602, 0.448], [-10.871, 2.501, 0.448], [-10.871, 0.602, 0.448], [-7.765, 2.501, 0.448], [-7.765, 0.602, 0.448], [-1.553, 0.014, 2.242], [-1.553, 3.089, 2.242], [-10.871, 0.014, 2.242], [-10.871, 3.089, 2.242], [-7.765, 0.014, 2.242], [-7.765, 3.089, 2.242], [-4.659, 0.014, 2.242], [-4.659, 3.089, 2.242], [-3.106, 2.501, 3.138], [-3.106, 0.602, 3.138], [0.0, 2.501, 3.138], [0.0, 0.602, 3.138], [-9.318, 2.501, 3.138], [-9.318, 0.602, 3.138], [-6.212, 2.501, 3.138], [-6.212, 0.602, 3.138], [0.0, 0.014, 4.931], [0.0, 3.089, 4.931], [-9.318, 0.014, 4.931], [-9.318, 3.089, 4.931], [-6.212, 0.014, 4.931], [-6.212, 3.089, 4.931], [-3.106, 0.014, 4.931], [-3.106, 3.089, 4.931], [-1.552, 2.503, 5.831], [-1.553, 0.604, 5.832], [-10.871, 2.501, 5.828], [-10.869, 0.602, 5.83], [-7.766, 2.499, 5.829], [-7.766, 0.599, 5.832], [-4.657, 2.5, 5.826], [-4.658, 0.602, 5.825], [-4.653, 4.986, 7.617], [-10.867, 4.989, 7.626], [-7.769, 4.98, 7.627], [-1.55, 4.996, 7.631], [-10.867, 3.091, 7.619], [-4.654, 3.087, 7.618], [-1.548, 3.096, 7.623], [-7.769, 3.08, 7.627], [-6.208, 0.591, 8.509], [-12.414, 0.615, 8.52], [-6.206, 2.488, 8.505], [-12.417, 2.513, 8.524], [-3.11, 0.609, 8.522], [-9.327, 2.492, 8.524], [-9.318, 0.593, 8.538], [-3.099, 2.508, 8.521], [-6.2, 4.956, 10.294], [-12.407, 5.014, 10.32], [-3.109, 5.003, 10.326], [-9.327, 4.966, 10.343], [-12.405, 3.119, 10.309], [-6.207, 3.068, 10.299], [-3.1, 3.11, 10.308], [-9.33, 3.075, 10.326], [-1.554, 0.665, 11.162], [-7.744, 0.537, 11.175], [-7.767, 2.457, 11.141], [-1.536, 2.553, 11.215], [-4.644, 2.5, 11.197], [-4.678, 0.615, 11.211], [-10.857, 0.621, 11.254], [-10.885, 2.522, 11.255], [-1.419, 0.16, 12.966], [-1.434, 3.238, 12.957], [-4.638, 3.14, 12.938], [-7.593, 0.538, 13.062], [-4.789, 0.073, 13.028], [-10.922, 3.188, 13.048], [-10.963, 0.112, 13.126], [-7.795, 2.529, 13.01], [-9.48, 2.352, 14.214], [-0.072, 2.258, 14.265], [-3.034, 3.338, 14.319], [-6.193, 2.727, 14.235], [-3.163, 0.935, 15.058], [-8.721, 4.802, 15.394], [-0.64, 4.785, 15.818], [-5.882, 5.12, 15.747], [-7.662, 2.347, 16.713], [-4.675, 2.536, 16.896], [-10.798, 1.163, 16.92], [-1.444, 2.339, 16.955], [-10.739, 3.55, 17.072], [-3.312, 4.92, 17.573], [-8.177, 4.844, 18.222], [-0.98, 4.856, 18.776], [-2.735, 2.397, 19.272], [-5.795, 1.16, 19.291], [-12.101, 2.379, 19.386], [-5.797, 3.628, 19.378], [-9.082, 2.363, 19.283], [-10.712, 4.877, 19.812], [-3.414, 4.864, 20.555], [-8.475, 4.862, 21.298], [-10.148, 2.359, 21.674], [-1.015, 1.134, 21.627], [-7.121, 2.389, 21.658], [-1.122, 3.546, 21.77], [-4.154, 2.346, 21.83]]}}], "run_times": ["structure search with the learned potential PET-MAD (191 atoms): 979 s on 16 vCPUs (AMD EPYC).", "r²SCAN relaxation in our DFT code (191 atoms): 468 s on 16 vCPUs (Intel Xeon).", "r²SCAN single point in our DFT code (191 atoms): 854 s on 16 vCPUs (Intel Xeon)."]}